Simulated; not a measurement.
{"formula": "MgMnTeO6", "space_group": "P-31c", "property": "magnetic ground state among collinear orders", "method": {"name": "r²SCAN+U (U = 1.7 eV on Mn)", "program": "dft", "known_error": "On oxides and halides with a U in our tests, it told rightly whether a magnet has a net moment or is an antiferromagnet in 158 of 184, missed measured ordered moments by 0.3 μB on average, and gave an order to 10 of 11 that really have none. Its competing phases and elements may have used one too. Put on one zero, their energies agreed within 0.13 meV per atom in nine of ten, but about one magnetic run in fifty ended in another state."}, "notes": ["The moments are spins alone, and a site's is that within a sphere whose radius is about 0.4 of its atom's shortest bond.", "The values with spin–orbit coupling rest on a further run, with no atom moved and the spins started along c. All the others leave it out.", "In our tests on oxides, the gap in r²SCAN with a U missed measured ones by 0.5 eV on average, and was about as often too wide as too narrow."], "caution": "Some of these results are doubtful; see the notes after them.", "structure": {"cell": {"a": 4.971, "c": 9.061}, "sites": [["Mg", "2b", 0, 0, 0], ["Mn", "2c", "1/3", "2/3", 0.25], ["Te", "2d", "2/3", "1/3", 0.25], ["O", "12i", 0.0038, 0.3579, 0.1351]], "relaxed_in": "r²SCAN+U (U = 1.7 eV on Mn)", "starting_structure": "a calculated one from the Alexandria database"}, "values": {"magnetic_order": "antiferromagnetic", "kind_of_order_is_decided_in_this_method": true, "net_moment_μB_per_formula_unit": 0.0, "site_moments_μB": {"Mn": [2.59, -2.59]}, "with_spin_orbit": {"sizes_of_spin_moments_μB": {"Mn": 2.59}}, "without_it_on_the_same_k_points": {"sizes_of_spin_moments_μB": {"Mn": 2.59}}, "list_of_orders": [{"order": "the ground state's order (spins opposed in 2/3 of the Mn–Mn pairs at 4.97 Å and 1/3 at 5.36 Å)", "energy_meV_per_magnetic_atom": -3.0}, {"order": "spins opposed in 2/3 of the Mn–Mn pairs at 4.97 Å and half at 5.36 Å", "energy_meV_per_magnetic_atom": -3.0}, {"order": "spins opposed in 2/3 of the Mn–Mn pairs at 4.97 Å and 2/3 at 5.36 Å", "energy_meV_per_magnetic_atom": -2.9}, {"order": "parallel spins", "energy_meV_per_magnetic_atom": 0}]}, "ground_state": {"method": "r²SCAN+U", "program": "dft", "energy_above_hull_meV_per_atom": 0}, "notes_on_the_results": {"notes": ["By their coarse meshes of k-points, the list's energies can be several meV off.", "Spins are opposed in 2/3 of the Mn–Mn pairs at 4.97 Å and in 1/3 at 5.36 Å. The spins form (100) layers 1.4 to 2.9 Å apart, two up and two down.", "This is the lowest state found from seven collinear starts. The list's distances and energies, per Mn, are from rougher runs with fewer k-points, on the structure relaxed from parallel spins. With the full k-points, and relaxed only where that promised a gain, this state lies 3.0 meV per Mn below parallel spins. Relaxing this order promised next to no gain, so its structure is the one to which the parallel start relaxed. The list leaves out further states, from +0.2 up."]}}